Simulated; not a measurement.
{"material": "Hf0.5Zr0.5O2 with Y on 6.25% of the cation sites and compensating vacancies on 1.56% of the O sites, as a (111) film at 0% biaxial strain", "wanted": "its permittivity, stiffness and piezoelectric constants", "series": ["Hf0.5Zr0.5O2 with 2 X on cation sites and 1 anion vacancy, in a cell of 32 formula units, as a (111) film at 0% strain: the element X changes", "Fluorite oxides with 2 Y on cation sites and 1 anion vacancy, in a cell of 32 formula units, as a (111) film at 0% strain: the host changes", "Hf0.5Zr0.5O2 with 2n Y on cation sites and n anion vacancies, in a cell of 32 formula units, as a (111) film at 0% strain: the number n changes", "Hf0.5Zr0.5O2 with 2 Y on cation sites and 1 anion vacancy, in a cell of 32 formula units, as a (111) film: the strain changes"], "method": "Plane-wave PAW DFT in our DFT code, at 0 K, in a neutral periodic cell of 32 formula units, Hf15Zr15Y2O63, with a smooth cutoff centred at 570 eV (510 in HSE06). Structures were searched with the learned potential PET-MAD, and relaxed on the forces of r²SCAN+rVV10. The cations are in one fixed quasi-random arrangement. Vacancies and guest anions are on the lowest sites that a search of each stress-free phase found. The search for the tetragonal phase leans against forms in which Hf and Zr lose their eighth bond, so such a form can lie lower. The film is a bulk cell with no surfaces, whose plane is held at this strain from the same composition's stress-free polar phase (positive is tensile). It can stretch and shear out of that plane. The other phases are clamped to that plane, each in the lowest of the orientations that fit it best. One that wasn't found may last in an orientation that fits less well. Values in r²SCAN, PBEsol and LDA are each relaxed again in that functional, on its own lattice. Gaps are between the last filled and the first empty level on four k-points that include Γ, after a search for lower electronic states, and HSE06's are on the r²SCAN+rVV10 structures. Optical permittivities and Born charges are by perturbation theory, on k-points that our DFT code refines. The ions' harmonic response, the stiffness and the Berry phases are by finite differences on the k-point (¼, ¼, ¼).", "definitions": "Permittivities are relative and at fixed strain, stiffnesses are at fixed field, and piezoelectric constants are the proper ones. All are those of one domain, with no part from moving walls, hopping defects or a change of phase. Axes 1, 2 and 3 are x, y and z, which lie along or near each cell's a, b and c. In the polar phase a is the long axis, and c points along the polarisation as counted from the fluorite structure. The tetragonal phase has a cell like the fluorite's, and its fourfold axis is that of its largest shift, which is usually a. d33f is along the normal of the film, with the plane across it clamped. A mean is a third of the trace. Stiffnesses are the slopes of the stress in the strained state, and C13 is that of σ3. The effective polar frequency is that at which one vibration with all the Born charges' strength would give the ions' part of the permittivity. The shifts are means along axis 3, for a field or a strain along it, and linearity is tested only there. Coordinations are Hoppe's effective ones.", "known_errors": ["Mean errors of r²SCAN+rVV10 against measurements at room temperature, with marks that were set beforehand: monoclinic and polar fluorites' static permittivity, 17% on 4 values (mark 25%); bulk yttria-stabilised zirconia's static permittivity, 21% on 4 values (mark 20%) and 44% on 1 change with doping, which misses; doped tetragonal and cubic films' static permittivity, 41% on 6 values (mark 25%), which misses; yttria-stabilised zirconia's optical permittivity, 9% on 1 value (mark 10%).", "For HfO2 and its alloys alone, the sizes were off by these amounts: static permittivity −31 to +145% (8 values).", "For ZrO2 and its alloys alone, the sizes were off by these amounts: static permittivity −11 to +27% (6 values); optical permittivity +9% (1 value).", "Laboratories differ by up to about half on these permittivities. Stiffnesses, piezoelectric constants, strained films and uncompensated vacancies weren't checked against measurements.", "Against denser k-meshes, in one or two doped cells, the semilocal permittivities, stiffnesses and e33 moved by 0.2% at most, and the shears' e by under 2%, but the one k-point splits tetragonal HfO2's two equal principal values by up to 6%.", "In 16 polar cells VASP, along our DFT code's patterns of shifts, differed on average by 2.9% in the ions' part of ε33, 3.7% in e33 and 0.6% in C33.", "In 3 doped hafnias, the standard deviation between two or three quasi-random arrangements was 0 to 2% in the monoclinic phase's mean static permittivity, 1 to 5% in the polar one's, 18 to 39% in the tetragonal one's and 7 to 43% in e33.", "In 5 doped zirconias, the standard deviation between two or three quasi-random arrangements was 0 to 1% in the monoclinic phase's mean static permittivity, 1 to 10% in the polar one's, 2 to 7% in the tetragonal one's and 3 to 32% in e33."], "phases": {"polar orthorhombic (Pca2₁)": {"mean_static_permittivity": {"r²SCAN+rVV10": 22.9, "r²SCAN": 23.6, "PBEsol": 24.2, "LDA": 22.9}, "static_permittivity_normal_to_the_film": {"r²SCAN+rVV10": 22.6, "r²SCAN": 23.3, "PBEsol": 23.9, "LDA": 22.6}, "static_permittivity_11_22_33": {"r²SCAN+rVV10": [19.9, 24.1, 24.7], "r²SCAN": [20.4, 25.1, 25.4], "PBEsol": [21.1, 26.0, 25.6], "LDA": [19.9, 24.5, 24.3]}, "mean_optical_permittivity": {"r²SCAN+rVV10": 4.82, "r²SCAN": 4.79, "PBEsol": 5.24, "LDA": 5.24}, "e33_C_per_m2": {"r²SCAN+rVV10": -1.35, "r²SCAN": -1.18, "PBEsol": -1.25, "LDA": -1.44}, "e31_C_per_m2": {"r²SCAN+rVV10": -1.26, "r²SCAN": -1.49, "PBEsol": -1.19, "LDA": -0.86}, "e32_C_per_m2": {"r²SCAN+rVV10": -1.54, "r²SCAN": -1.51, "PBEsol": -1.44, "LDA": -1.42}, "e15_C_per_m2": {"r²SCAN+rVV10": -0.17, "r²SCAN": -0.23, "PBEsol": -0.18, "LDA": -0.09}, "e24_C_per_m2": {"r²SCAN+rVV10": 0.66, "r²SCAN": 0.66, "PBEsol": 0.71, "LDA": 0.74}, "d33f_pm_per_V": {"r²SCAN+rVV10": -1.98, "r²SCAN": -2.07, "PBEsol": -1.79, "LDA": -1.5}, "C11_C22_C33_GPa": {"r²SCAN+rVV10": [375, 387, 382], "r²SCAN": [355, 386, 385], "PBEsol": [361, 372, 369], "LDA": [395, 391, 382]}, "C23_C13_C12_GPa": {"r²SCAN+rVV10": [128, 116, 150], "r²SCAN": [127, 108, 140], "PBEsol": [126, 116, 147], "LDA": [135, 133, 166]}, "C44_C55_C66_GPa": {"r²SCAN+rVV10": [87, 82, 118], "r²SCAN": [85, 77, 114], "PBEsol": [80, 77, 112], "LDA": [85, 85, 121]}, "gap_eV": {"r²SCAN+rVV10": 3.79, "r²SCAN": 3.86, "PBEsol": 3.39, "LDA": 3.35, "HSE06": 4.9}, "lattice_constants_A": {"r²SCAN+rVV10": [5.256, 5.057, 5.097], "r²SCAN": [5.271, 5.069, 5.113], "PBEsol": [5.247, 5.052, 5.091], "LDA": [5.201, 5.015, 5.049]}, "what_explains_them_in_r²SCAN+rVV10": {"angles_deg": [89.9, 90.0, 90.0], "volume_per_cation_site_A3": 33.88, "density_g_per_cm3": 8.013, "by_element": {"Y": {"coordination": 6.4, "bond_A": 2.258, "bader_charge_e": 2.24, "mean_born_charge_e": 3.97, "shift_against_O_pm_per_MV_per_cm": 1.04, "shift_against_O_pm_per_percent_of_strain": -1.72}, "Hf": {"coordination": 6.7, "bond_A": 2.132, "bader_charge_e": 2.73, "mean_born_charge_e": 5.21, "shift_against_O_pm_per_MV_per_cm": 0.8, "shift_against_O_pm_per_percent_of_strain": -1.01}, "Zr": {"coordination": 6.6, "bond_A": 2.142, "bader_charge_e": 2.69, "mean_born_charge_e": 5.29, "shift_against_O_pm_per_MV_per_cm": 0.85, "shift_against_O_pm_per_percent_of_strain": -1.0}, "O": {"coordination": 3.4, "bond_A": 2.14, "bader_charge_e": -1.36, "mean_born_charge_e": -2.63}}, "mean_stress_in_the_plane_GPa": 0.2, "anions'_mean_polar_shift_A": 0.271, "vacancies'_and_guest_anions'_sites": [{"what": "anion vacancy", "bonded_sites": ["Hf", "Y", "Zr"], "nearest_dopant_A": 2.0}], "effective_polar_frequency_per_cm": 303, "ions'_part_of_the_permittivity_33": {"linear": 19.9, "between fields of ±1 MV/cm": 20.0}, "with_the_ions_clamped": {"e33_C_per_m2": 0.6, "C33_GPa": 429}, "ions'_part_of_e33_C_per_m2": {"linear": -1.95, "between strains of ±0.5%": -1.95}}}, "tetragonal (P4₂/nmc)": {"orientation": "It has its fourfold axis at about 55° to the film's normal.", "mean_static_permittivity": {"r²SCAN+rVV10": 44.8, "r²SCAN": 45.5, "PBEsol": 45.0, "LDA": 39.0}, "static_permittivity_normal_to_the_film": {"r²SCAN+rVV10": 44.9, "r²SCAN": 42.5, "PBEsol": 43.1, "LDA": 37.2}, "static_permittivity's_principal_values": {"r²SCAN+rVV10": [20.3, 52.1, 62.0], "r²SCAN": [20.3, 56.0, 60.0], "PBEsol": [21.8, 55.7, 57.6], "LDA": [22.3, 43.5, 51.0]}, "mean_optical_permittivity": {"r²SCAN+rVV10": 4.87, "r²SCAN": 4.83, "PBEsol": 5.3, "LDA": 5.33}, "gap_eV": {"r²SCAN+rVV10": 4.68, "r²SCAN": 4.73, "PBEsol": 4.15, "LDA": 4.09, "HSE06": 5.82}, "lattice_constants_A": {"r²SCAN+rVV10": [5.182, 5.076, 5.09], "r²SCAN": [5.201, 5.092, 5.103], "PBEsol": [5.167, 5.07, 5.083], "LDA": [5.11, 5.03, 5.046]}, "share_of_Hf_and_Zr_with_eight_bonds_of_those_that_vacancies_allow": {"r²SCAN+rVV10": 0.99, "r²SCAN": 0.95, "PBEsol": 0.99, "LDA": 0.99}, "what_explains_them_in_r²SCAN+rVV10": {"angles_deg": [89.8, 90.9, 90.7], "volume_per_cation_site_A3": 33.47, "density_g_per_cm3": 8.111, "by_element": {"Y": {"coordination": 7.7, "bond_A": 2.313, "bader_charge_e": 2.26, "mean_born_charge_e": 3.97, "shift_against_O_pm_per_MV_per_cm": 1.97}, "Hf": {"coordination": 6.6, "bond_A": 2.136, "bader_charge_e": 2.73, "mean_born_charge_e": 5.27, "shift_against_O_pm_per_MV_per_cm": 2.18}, "Zr": {"coordination": 6.8, "bond_A": 2.159, "bader_charge_e": 2.7, "mean_born_charge_e": 5.38, "shift_against_O_pm_per_MV_per_cm": 2.07}, "O": {"coordination": 3.4, "bond_A": 2.156, "bader_charge_e": -1.36, "mean_born_charge_e": -2.66}}, "mean_stress_in_the_plane_GPa": 0.2, "anions'_mean_tetragonal_shift_along_a_b_c_A": [0.23, 0.0, 0.05], "vacancies'_and_guest_anions'_sites": [{"what": "anion vacancy", "bonded_sites": ["Hf", "Hf", "Zr", "Zr"], "nearest_dopant_A": 4.0}], "effective_polar_frequency_per_cm": 205, "ions'_part_of_the_permittivity_33": {"linear": 51.4, "between fields of ±1 MV/cm": 52.3}}}, "monoclinic (P2₁/c)": {"orientation": "It has its long axis (when stress-free) at about 55° to the film's normal, its twofold axis at about 55° to the film's normal and the normal within its acute angle.", "mean_static_permittivity": {"r²SCAN+rVV10": 26.8, "r²SCAN": 25.5, "PBEsol": 25.4}, "static_permittivity_normal_to_the_film": {"r²SCAN+rVV10": 24.6, "r²SCAN": 23.5, "PBEsol": 23.8}, "static_permittivity's_principal_values": {"r²SCAN+rVV10": [17.5, 24.5, 38.4], "r²SCAN": [17.3, 24.0, 35.3], "PBEsol": [18.0, 24.1, 34.0]}, "mean_optical_permittivity": {"r²SCAN+rVV10": 4.67, "r²SCAN": 4.62, "PBEsol": 5.05}, "gap_eV": {"r²SCAN+rVV10": 4.29, "r²SCAN": 4.37, "PBEsol": 3.88, "HSE06": 5.41}, "lattice_constants_A": {"r²SCAN+rVV10": [5.1, 5.183, 5.368], "r²SCAN": [5.108, 5.205, 5.409], "PBEsol": [5.092, 5.185, 5.378]}, "no_value": {"LDA": "It relaxed to a structure nearer to the tetragonal phase. It ended 0.14 Å rms from the pure tetragonal phase, with 0 atoms over 0.7 Å from its sites, and 11% of the way to the polar phase."}, "what_explains_them_in_r²SCAN+rVV10": {"angles_deg": [85.7, 88.7, 90.4], "volume_per_cation_site_A3": 35.36, "density_g_per_cm3": 7.677, "by_element": {"Y": {"coordination": 6.5, "bond_A": 2.288, "bader_charge_e": 2.26, "mean_born_charge_e": 3.95, "shift_against_O_pm_per_MV_per_cm": 0.6}, "Hf": {"coordination": 6.2, "bond_A": 2.118, "bader_charge_e": 2.73, "mean_born_charge_e": 5.19, "shift_against_O_pm_per_MV_per_cm": 0.54}, "Zr": {"coordination": 6.2, "bond_A": 2.131, "bader_charge_e": 2.69, "mean_born_charge_e": 5.28, "shift_against_O_pm_per_MV_per_cm": 0.56}, "O": {"coordination": 3.2, "bond_A": 2.134, "bader_charge_e": -1.36, "mean_born_charge_e": -2.62}}, "mean_stress_in_the_plane_GPa": 3.6, "vacancies'_and_guest_anions'_sites": [{"what": "anion vacancy", "bonded_sites": ["Hf", "Hf", "Zr"], "nearest_dopant_A": 3.6}], "effective_polar_frequency_per_cm": 270, "ions'_part_of_the_permittivity_33": {"linear": 13.5, "between fields of ±1 MV/cm": 13.5}}}}, "r²SCAN+rVV10_structure_of_the_polar_phase": {"cell_A": [[10.512, 0.005, 0.013], [-0.012, 10.115, 0.013], [-0.012, 0.005, 10.195]], "fractional_positions": {"Y": "0.9882 0.9952 0.9969; 0.7651 0.4862 0.7419", "Hf": "0.9844 0.9901 0.5016; 0.0190 0.7588 0.2501; 0.9847 0.4905 0.4965; 0.0153 0.2586 0.7497; 0.7356 0.7589 0.4979; 0.7342 0.2556 0.4981; 0.4982 0.7633 0.7406; 0.5145 0.7585 0.2487; 0.4860 0.4902 0.0034; 0.4867 0.4881 0.5036; 0.5159 0.2565 0.7515; 0.2663 0.9910 0.2482; 0.2348 0.7571 0.0000; 0.2326 0.7581 0.4978; 0.2332 0.2615 0.0035", "Zr": "0.0169 0.7554 0.7493; 0.9853 0.4910 0.0000; 0.0173 0.2593 0.2502; 0.7650 0.9883 0.7465; 0.7679 0.9943 0.2553; 0.7407 0.7674 0.0180; 0.7658 0.4919 0.2511; 0.7352 0.2583 0.0019; 0.4841 0.9921 0.9971; 0.4839 0.9937 0.4973; 0.5150 0.2589 0.2502; 0.2595 0.9931 0.7502; 0.2674 0.4886 0.7506; 0.2677 0.4926 0.2522; 0.2337 0.2568 0.5000", "O": "0.8578 0.8486 0.8726; 0.8829 0.8515 0.6239; 0.8692 0.8545 0.3779; 0.8801 0.8513 0.1335; 0.9307 0.5947 0.8239; 0.8241 0.5924 0.5554; 0.9375 0.5881 0.3137; 0.8127 0.5881 0.0624; 0.8730 0.3446 0.8766; 0.8854 0.3512 0.6204; 0.8652 0.3558 0.3751; 0.8841 0.3600 0.1268; 0.9297 0.0873 0.8009; 0.8127 0.0835 0.5620; 0.9357 0.0903 0.3232; 0.8122 0.0948 0.0797; 0.6143 0.8589 0.8733; 0.6286 0.8885 0.6244; 0.6150 0.8906 0.3755; 0.6322 0.8996 0.1274; 0.5837 0.6450 0.5952; 0.6845 0.6626 0.3198; 0.5718 0.6572 0.0730; 0.6136 0.3905 0.8772; 0.6284 0.3809 0.6198; 0.6173 0.3955 0.3750; 0.6332 0.3936 0.1261; 0.6772 0.1492 0.8267; 0.5673 0.1538 0.5739; 0.6808 0.1599 0.3234; 0.5627 0.1601 0.0705; 0.3619 0.8556 0.8713; 0.3785 0.8566 0.6191; 0.3647 0.8544 0.3708; 0.3869 0.8555 0.1212; 0.4487 0.5916 0.8259; 0.3272 0.5963 0.5761; 0.4370 0.5931 0.3276; 0.3216 0.5924 0.0729; 0.3675 0.3554 0.8755; 0.3848 0.3547 0.6259; 0.3687 0.3577 0.3774; 0.3829 0.3558 0.1258; 0.4327 0.0859 0.8167; 0.3159 0.0903 0.5702; 0.4334 0.0895 0.3192; 0.3169 0.0889 0.0683; 0.1199 0.8846 0.8693; 0.1326 0.8930 0.6210; 0.1165 0.8947 0.3749; 0.1408 0.8875 0.1284; 0.1878 0.6536 0.8227; 0.0727 0.6551 0.5703; 0.1844 0.6592 0.3226; 0.0667 0.6613 0.0699; 0.1184 0.3930 0.8754; 0.1345 0.3937 0.6259; 0.1179 0.3941 0.3754; 0.1366 0.4014 0.1259; 0.1791 0.1571 0.8271; 0.0673 0.1582 0.5705; 0.1862 0.1590 0.3204; 0.0718 0.1718 0.0765"}}, "notes_on_the_results": {"doubts": ["In every method the monoclinic cell lies 34 to 42% of the way from the pure phase to the tetragonal phase, so its permittivity can be far from an undistorted one's."]}, "run_times": ["one phase's search with PET-MAD, and its r²SCAN+rVV10 relaxations in our DFT code, 3 runs (95 atoms): 742 to 1,183 s each on 4 vCPUs (AMD EPYC).", "one phase's search with PET-MAD, and its r²SCAN+rVV10 relaxations in our DFT code, 3 runs (95 atoms): 990 to 1,375 s each on 8 vCPUs (AMD EPYC).", "one phase's r²SCAN+rVV10 relaxations in our DFT code as a clamped film, with starts and steps from PET-MAD, 3 runs (95 atoms): 124 to 843 s each on 8 vCPUs (AMD EPYC, Intel Xeon).", "r²SCAN+rVV10 relaxations and responses to fields and strains, for 3 phases, in our DFT code (95 atoms): 4,655 s on 16 vCPUs (Intel Xeon 6975P-C).", "the phases relaxed again in r²SCAN, in our DFT code, with steps from PET-MAD (95 atoms): 2,797 s on 8 vCPUs (Intel Xeon).", "r²SCAN relaxations and responses to fields and strains, for 3 phases, in our DFT code (95 atoms): 2,100 s on 16 vCPUs (Intel Xeon 6975P-C).", "the phases relaxed again in PBEsol, in our DFT code, with steps from PET-MAD (95 atoms): 354 s on 8 vCPUs (Intel Xeon).", "PBEsol relaxations and responses to fields and strains, for 3 phases, in our DFT code (95 atoms): 4,383 s on 16 vCPUs (Intel Xeon).", "the phases relaxed again in LDA, in our DFT code, with steps from PET-MAD (95 atoms): 562 s on 8 vCPUs (Intel Xeon).", "LDA relaxations and responses to fields and strains, for 2 phases, in our DFT code (95 atoms): 790 s on 16 vCPUs (AMD EPYC).", "HSE06 single points in our DFT code, with a search for lower electronic states (95 atoms): 1,052 s on 16 vCPUs (Intel Xeon)."]}